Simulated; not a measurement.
{"material": "amorphous Al₃₅Si₂₈B₁₉Zr₁₈ oxynitride with 45% N", "family": "silicate glasses and oxynitrides", "design": {"base": "Al", "second": "Si", "second_percent": 28, "third": "Zr", "third_percent": 18, "fourth": "B", "fourth_percent": 19, "nitrogen": 45}, "nominal_atomic_percent": {"Al": 14.51, "B": 7.88, "N": 26.35, "O": 32.2, "Si": 11.61, "Zr": 7.46}, "method": "One cell of this glass, which learned potentials quenched from the melt and DFT then relaxed. One cell's values scatter about the glass's. Springs kept the hot anions from pairing. So fast a quench leaves more disorder than a real glass has, and the composition may really crystallise or unmix. VASP then calculated the cells in r²SCAN+rVV10 at one k-point, without spin. A cell counts as relaxed if no force is over 0.15 eV/Å. A learned potential proposes how the ions follow a strain or a field, and directions in which it slides are pinned. That can leave one cell's modulus a fifth too high. The moduli are Voigt's averages, an upper bound. Neighbours are counted within 1.32 times the cation's usual distance to its three nearest anions, and their means are over the cations. The mean bond length averages each kind of bond's median. The formation energy is from the elements' crystals and molecules, whose runs had their own cutoff and k-meshes, with no correction. The electrons' responses are plain r²SCAN's. The spectrum is of independent electrons on a finer mesh, with the empty bands raised by HSE06's shift. Tauc's line is fitted where α is 30,000 to 200,000 per cm, and no gap is given where it ends well below the cells' lowest transitions. The index is at 633 nm, from ε∞ in a finite field, with that spectrum's dispersion.", "check_against_measurements": {"summary": "Against measurements on dense films and bulk glasses of oxides and oxynitrides, this method's mean error, and its root-mean-square error in a change, were: density 1% low and 5% (45 cases); Young's modulus 18% low and 21% (29 cases); index 1% high and 3% (34 cases); dielectric constant κ 3% low and 37% (76 cases); Tauc gap 13% low and 23% (31 cases, and 1 with no value). Over amorphous materials of all sorts, they were 1% high and 2% for 50 bond lengths, and 1% high and 13% for 53 coordination numbers. No formation energy or thermal conductivity was compared.", "properties": {"density": {"bar": "met", "least_change_taken_as_resolved": "12%"}, "Young's modulus": {"bar": "missed, with an error in a change of 21% (23% among films), against a bar of 11% and 64% for predicting no change", "least_change_taken_as_resolved": "26%"}, "refractive index": {"bar": "missed, with an error in a change of 4.1% among films, against a bar of 3.5% and 19% for predicting no change", "least_change_taken_as_resolved": "7%"}, "dielectric constant κ": {"bar": "missed, with an error in a change of 37% (45% among films), against a bar of 15% and 90% for predicting no change", "least_change_taken_as_resolved": "45%"}, "Tauc gap": {"bar": "missed, with an error in a change of 23%, against a bar of 9% and 39% for predicting no change", "least_change_taken_as_resolved": "26%"}, "mean bond length": {"bar": "missed, with an error in a change of 2.7% among films, against a bar of 2% and 22% for predicting no change", "least_change_taken_as_resolved": "4%"}, "mean coordination number": {"bar": "missed, with an error in a change of 13% (15% among films), against a bar of 10% and 69% for predicting no change", "least_change_taken_as_resolved": "17%"}}}, "caution": "Some of these results are doubtful; see the notes after them.", "atoms_in_the_cell": {"Al": 15, "B": 7, "N": 26, "O": 32, "Si": 11, "Zr": 8}, "density_g_per_cm3": 3.524, "youngs_modulus_gpa": 176.427, "mean_coordination": 4.39, "mean_bond_length_angstrom": 1.849, "formation_energy_ev_per_atom": -2.254, "static_dielectric_constant": 10.51, "refractive_index": 1.975, "tauc_gap_ev": 3.778, "bulk_modulus_gpa": 136.51, "shear_modulus_gpa": 68.67, "electronic_dielectric_constant": 3.771, "hse06_gap_between_levels_at_gamma_ev": 3.273, "failures": [], "structure_from_the_learned_potential": {"cubic_cell_side_angstrom": 10.415, "positions_angstrom": {"Al": [[0.519, 5.961, 7.743], [5.708, 4.325, 6.088], [5.908, 7.421, 5.525], [2.374, 2.106, 0.282], [1.584, 5.459, 4.933], [7.469, 2.336, 8.254], [3.652, 6.124, 7.181], [8.065, 6.254, 7.245], [7.343, 7.016, 2.119], [3.085, 8.411, 3.893], [1.106, 4.765, 0.365], [10.385, 2.991, 8.512], [2.22, 7.027, 10.022], [3.995, 5.933, 3.75], [5.613, 2.057, 0.589]], "B": [[3.403, 3.776, 5.447], [3.656, 0.249, 1.847], [6.492, 0.045, 7.455], [6.74, 5.836, 9.866], [1.806, 9.69, 0.654], [3.868, 8.741, 1.034], [7.952, 8.675, 8.257]], "N": [[7.763, 0.779, 7.042], [6.718, 3.019, 1.763], [2.386, 1.2, 6.579], [4.055, 5.09, 5.416], [2.305, 6.719, 3.688], [5.132, 0.333, 7.193], [4.93, 8.832, 0.078], [10.233, 2.127, 6.652], [6.673, 9.344, 8.403], [9.557, 10.059, 5.352], [8.431, 8.076, 7.055], [7.104, 5.569, 3.067], [1.997, 3.616, 5.167], [3.923, 9.322, 2.441], [2.848, 5.432, 0.17], [5.997, 2.449, 9.215], [2.509, 8.453, 0.694], [0.19, 10.195, 7.973], [6.85, 5.899, 5.956], [0.542, 7.388, 8.965], [4.501, 4.657, 2.524], [8.718, 8.578, 9.506], [4.012, 3.054, 0.127], [1.83, 3.419, 1.527], [2.485, 0.497, 1.105], [0.313, 4.713, 9.082]], "O": [[1.455, 1.96, 9.102], [6.362, 3.55, 4.429], [4.307, 2.762, 5.849], [4.808, 1.013, 1.921], [7.062, 6.834, 0.349], [0.539, 9.734, 0.106], [0.756, 6.517, 0.943], [2.804, 10.082, 8.713], [9.055, 3.371, 4.333], [7.156, 0.697, 0.838], [8.924, 2.392, 9.11], [9.107, 7.452, 4.454], [0.287, 9.288, 2.977], [9.025, 7.267, 1.739], [0.896, 1.31, 4.238], [4.774, 7.586, 4.142], [7.263, 1.0, 3.504], [4.613, 4.578, 7.827], [4.444, 0.372, 4.726], [9.557, 5.557, 6.626], [7.086, 3.301, 6.76], [7.738, 5.72, 8.892], [4.758, 7.575, 6.806], [0.098, 5.361, 3.838], [5.694, 5.068, 10.05], [6.783, 8.668, 2.225], [9.765, 4.519, 1.203], [9.33, 1.812, 2.06], [1.866, 6.043, 6.611], [6.928, 8.861, 5.007], [3.295, 7.192, 8.598], [1.949, 9.326, 4.873]], "Si": [[7.741, 1.713, 2.017], [8.548, 8.639, 5.445], [1.254, 2.141, 5.649], [4.987, 3.784, 9.246], [10.379, 8.984, 9.182], [4.071, 1.108, 6.14], [3.431, 4.304, 1.215], [6.136, 4.17, 2.844], [0.61, 10.082, 4.341], [1.718, 0.627, 8.063], [9.525, 0.531, 6.889]], "Zr": [[8.465, 5.361, 4.602], [7.791, 2.151, 5.209], [0.369, 7.292, 2.787], [4.433, 8.931, 8.427], [9.396, 6.445, 10.281], [5.721, 9.944, 3.452], [0.016, 3.377, 2.616], [6.933, 9.208, 0.189]]}}, "structure_relaxed_by_dft": {"cubic_cell_side_angstrom": 10.412, "positions_angstrom": {"Al": [[0.525, 5.954, 7.733], [5.712, 4.327, 6.085], [5.921, 7.438, 5.53], [2.367, 2.093, 0.296], [1.585, 5.463, 4.92], [7.451, 2.335, 8.25], [3.647, 6.127, 7.174], [8.071, 6.258, 7.23], [7.354, 7.013, 2.122], [3.094, 8.433, 3.905], [1.117, 4.743, 0.336], [10.372, 2.972, 8.506], [2.207, 7.025, 10.02], [4.006, 5.953, 3.758], [5.612, 2.054, 0.591]], "B": [[3.407, 3.778, 5.454], [3.654, 0.251, 1.856], [6.482, 0.043, 7.452], [6.727, 5.836, 9.858], [1.795, 9.67, 0.681], [3.874, 8.717, 1.045], [7.95, 8.668, 8.264]], "N": [[7.756, 0.787, 7.037], [6.719, 3.035, 1.761], [2.387, 1.201, 6.593], [4.061, 5.093, 5.415], [2.315, 6.737, 3.697], [5.123, 0.332, 7.193], [4.926, 8.809, 0.075], [10.232, 2.139, 6.658], [6.674, 9.343, 8.402], [9.559, 10.068, 5.346], [8.441, 8.082, 7.056], [7.101, 5.569, 3.088], [2.0, 3.623, 5.182], [3.942, 9.313, 2.449], [2.855, 5.426, 0.149], [5.974, 2.438, 9.209], [2.501, 8.426, 0.74], [0.189, 10.188, 7.973], [6.856, 5.907, 5.939], [0.519, 7.369, 8.962], [4.494, 4.675, 2.526], [8.702, 8.567, 9.52], [4.005, 3.045, 0.141], [1.822, 3.421, 1.532], [2.469, 0.486, 1.127], [0.32, 4.693, 9.055]], "O": [[1.452, 1.95, 9.11], [6.337, 3.526, 4.428], [4.314, 2.76, 5.865], [4.804, 1.018, 1.921], [7.067, 6.816, 0.36], [0.535, 9.701, 0.11], [0.776, 6.484, 0.918], [2.802, 10.066, 8.737], [9.044, 3.382, 4.314], [7.138, 0.716, 0.832], [8.912, 2.364, 9.107], [9.124, 7.466, 4.456], [0.294, 9.311, 2.953], [9.042, 7.213, 1.754], [0.895, 1.325, 4.243], [4.787, 7.599, 4.149], [7.277, 1.012, 3.494], [4.587, 4.584, 7.83], [4.425, 0.365, 4.716], [9.562, 5.554, 6.614], [7.086, 3.317, 6.768], [7.719, 5.724, 8.872], [4.759, 7.565, 6.801], [0.123, 5.365, 3.802], [5.681, 5.067, 10.043], [6.808, 8.671, 2.225], [9.746, 4.514, 1.159], [9.331, 1.81, 2.032], [1.868, 6.053, 6.601], [6.934, 8.88, 5.016], [3.274, 7.196, 8.592], [1.944, 9.339, 4.875]], "Si": [[7.737, 1.726, 2.009], [8.555, 8.65, 5.45], [1.258, 2.148, 5.66], [4.966, 3.779, 9.245], [10.358, 8.971, 9.178], [4.072, 1.104, 6.142], [3.427, 4.314, 1.215], [6.128, 4.177, 2.846], [0.603, 10.092, 4.333], [1.72, 0.617, 8.073], [9.519, 0.54, 6.889]], "Zr": [[8.502, 5.389, 4.59], [7.768, 2.164, 5.204], [0.423, 7.311, 2.744], [4.426, 8.918, 8.421], [9.386, 6.399, 10.28], [5.735, 9.943, 3.458], [0.004, 3.379, 2.59], [6.941, 9.217, 0.202]]}}, "notes_on_the_results": {"known_limit": "Over the 6 cells of amorphous Al₃₅Si₂₈B₁₉Zr₁₈ oxynitride with 45% N, 4 of the 47 B atoms have only two neighbours. The learned potential's fast quench often leaves such atoms, so boron's coordination here, and the properties that depend on it, needn't be a real glass's."}, "run_times": ["melt and quench on the learned potential PET-MAD-S 1.6 (with VASP's single points, to correct its pressure), 6 runs (99 to 101 atoms): 5,174 to 5,869 s each on 4 vCPUs (AMD EPYC).", "r²SCAN+rVV10 relaxation in VASP, 6 runs (99 to 101 atoms): 263 to 433 s each on 16 vCPUs (AMD EPYC).", "r²SCAN response to a field in VASP, 4 runs (99 to 101 atoms): 1,044 to 1,193 s each on 16 vCPUs (AMD EPYC).", "r²SCAN+rVV10 force constants in VASP, 4 runs (99 to 101 atoms): 344 to 571 s each on 16 vCPUs (AMD EPYC, Intel Xeon).", "r²SCAN+rVV10 elastic constants in VASP, 6 runs (99 to 101 atoms): 516 to 1,030 s each on 16 vCPUs (AMD EPYC, Intel Xeon).", "HSE06 levels in VASP, 4 runs (99 to 101 atoms): 144 to 157 s each on 16 vCPUs (AMD EPYC).", "r²SCAN optical spectrum in VASP, 4 runs (99 to 101 atoms): 405 to 787 s each on 16 vCPUs (AMD EPYC, Intel Xeon)."]}